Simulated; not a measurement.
{"step": "SiHF* → SiH* + F*", "face": "CoSi(100)", "about": "Part of a network of reactions for the thermal atomic layer deposition of CoSi on itself. The slab was cut from the crystal at rev-vdW-DF2's lattice (a = 4.419 Å), and is 7.5 Å thick, with its lowest 50% of atoms held and Co and Si outermost. In rev-vdW-DF2 it had the lowest surface energy, by only 1 to 3%, of 29 endings of 6 low-index faces that aren't polar, each in its smallest cell, at chemical potentials midway between those of the film's equilibria with its two neighbouring solids. In rev-vdW-DF2's tests of this slab with Cl, CO and an adatom, a finer k-mesh than the energies' moved an energy of adsorption by up to 0.008 eV (0.5%), a wider cell (where the site was the same) by 0.005 eV (0.3%), and more held layers by 0.01 eV (0.7%), where the percentages are of those energies' mean size. The clean slab has no moment in rev-vdW-DF2, but r²SCAN+rVV10 has a magnetic state that is 20 meV an atom lower, which isn't used.", "method": "Plane-wave PAW DFT in our DFT code. rev-vdW-DF2 made the structures and vibrations, from starts that learned potentials proposed, and r²SCAN+rVV10, optB88-vdW and RPBE are single points on those structures. optB88-vdW is close kin to rev-vdW-DF2, so their agreement shows little, and RPBE has no dispersion, so it binds large fragments too weakly. A star marks what is adsorbed. Each fragment is alone in its cell on a clean face, where a film that grows is crowded and rough. Energies are electronic, with no zero-point energy unless they say so. The slab is Co48Si48, with its lowest 48 atoms held, in a cell of 1.17 nm² by 22.5 Å, with a dipole correction. Its k-mesh is 2×2 shifted for structures and 3×3 for energies, which are extrapolated from a Gaussian smearing of 0.2 eV. Each energy had a search for lower electronic states. rev-vdW-DF2's also tested for a magnet, and the other methods have spin only where it found one. Wavenumbers are with the slab held still, so by the reduced mass the stretch of a bond to one of its atoms is too low, by up to about half where that atom is much the lighter. Reactants and products are each at their lowest found, and apart, from runs that aren't among those timed here. Atoms count as bonded within 1.22 times the sum of their covalent radii plus 0.1 Å, and hollows of different stacking aren't told apart.", "search": "The learned potential PET-MAD began 18 scans and 40 guesses with the bonds half made, and refined the lowest, which it also tried at 24 other places. Another learned potential climbed from 32 copies of the lowest tops. DFT tried 3 of the lowest paths, and a lower one may exist. Moves between sites and conformers are taken to be faster than the step. One calculator jumped between all these structures, which is the likely cause of any warning on its trajectory's energy.", "known_errors": ["Against 15 barriers of small molecules on Ru, Rh, Ir and NiAl, derived from measurements (three are those of functionals that match molecular beams, one of them RPBE), the mean absolute error was 0.41 eV (46% of the mean size) in rev-vdW-DF2, 0.50 (55%) in r²SCAN+rVV10, 0.35 (39%) in optB88-vdW and 0.16 (18%) in RPBE. On average rev-vdW-DF2 put the 7 from the gas 0.56 eV (77%) too low, the 5 splittings on the surface 0.29 eV (31%) too low and the 3 recombinations 0.28 eV (22%) too high. In rev-vdW-DF2, 29 differences between them of over 0.2 eV (0.87 on average) were 58% off, and 86% had the right sign. So rev-vdW-DF2 missed our pass mark (0.2 eV and 25%, with differences under 50% off and 85% right in sign). RPBE met it. Trends between faces are barely tested. No measured case had a halogen, a precursor or a large ligand, or was on Mo or a silicide.", "A random 162 steps were searched again on PET-MAD alone, about three times as hard and from another seed. In rev-vdW-DF2 its top was over 0.1 eV lower (about 14% of a typical barrier) in 24, and that much higher in 11. Only 10 of the lower ones were converged saddles that lead to the products, and those were at most 0.5 eV lower.", "As a test of the program alone, VASP made r²SCAN+rVV10 single points on the same structures for 1099 steps of smaller fragments without spin. Its barriers differed from our DFT code's by a mean 0.004 eV (0.6% of their mean size), and by at most 0.03."], "outcome": "The top is a saddle that was converged on DFT's forces, with a negative curvature along its mode. DFT relaxations from its two sides gave the structures before and after it. Those could stop at 0.05 eV/Å, so either may be a shelf and no true minimum.", "top_above_the_reactants_eV": {"rev-vdW-DF2": 0.58, "r²SCAN+rVV10": 0.75, "optB88-vdW": 0.53, "RPBE": 0.62, "range": "0.22 eV, 35% of their mean size (0.22 eV without RPBE)"}, "reaction_energy_eV": {"rev-vdW-DF2": 0.33, "r²SCAN+rVV10": 0.49, "optB88-vdW": 0.29, "RPBE": 0.31, "range": "0.20 eV, 56% of their mean size (0.20 eV without RPBE)", "signs": "agree"}, "rates": {"about": "By transition-state theory, at kT/h over the highest in free energy of the top and the two sides, with no tunnelling, diffusion or count of equivalent paths. Where two fragments meet, a constant is per site, and is to be multiplied by both coverages. The adsorbate's atoms vibrate harmonically on a rigid slab, with imaginary modes and those under 50 cm⁻¹ raised to that, which understates the entropy of what is loosely bound.", "°C": [200, 300, 400], "forward": {"rev-vdW-DF2_zero_point_change_to_the_top_eV": -0.02, "rev-vdW-DF2_prefactor_over_the_top_at_300_°C_per_s": "5.1e+12", "log10_rate_constant_per_s": {"rev-vdW-DF2": [6.7, 7.8, 8.6], "r²SCAN+rVV10": [4.9, 6.3, 7.3], "optB88-vdW": [7.2, 8.2, 8.9], "RPBE": [6.3, 7.4, 8.3], "range": [2.3, 1.9, 1.6], "range_without_RPBE": [2.3, 1.9, 1.6]}}, "backward": {"rev-vdW-DF2_zero_point_change_to_the_top_eV": 0.03, "rev-vdW-DF2_prefactor_over_the_top_at_300_°C_per_s": "1.5e+12", "log10_rate_constant_per_s": {"rev-vdW-DF2": [9.2, 9.7, 10.1], "r²SCAN+rVV10": [9.2, 9.7, 10.1], "optB88-vdW": [9.3, 9.8, 10.1], "RPBE": [8.5, 9.1, 9.6], "range": [0.8, 0.7, 0.5], "range_without_RPBE": [0.1, 0.1, 0.0]}}}, "in_rev-vdW-DF2": {"apart": {"SiHF*": "Si to 2 Co and 1 Si; H to 1 Co", "F*": "F to 1 Si", "SiH*": "Si to 2 Co and 2 Si; H to 1 Co"}, "along_the_path": {"before": {"eV_against_the_top_on_the_structures_mesh": -0.34, "parting_F1–Si2_Å": 1.64, "bonded": "Si to 2 Co and 2 Si"}, "top": {"eV_against_the_top_on_the_structures_mesh": 0.0, "parting_F1–Si2_Å": 1.99, "bonded": "F to 1 Si; Si to 2 Co and 2 Si"}, "after": {"eV_against_the_top_on_the_structures_mesh": -0.14, "parting_F1–Si2_Å": 2.8, "bonded": "F to 1 Si; Si to 2 Co and 1 Si"}}, "at_the_top": {"bonds_to_the_slab_Å": {"F1–Si(s)": [1.85], "Si2–Co(s)": [2.25, 2.27], "Si2–Si(s)": [2.48, 2.93]}, "own_bonds_Å": {"F1–Si2": 1.99, "Si2–H3": 1.5}, "bader_charge_e": -0.27, "bader_charges_e": {"F1": -0.89, "Si2": 1.23, "H3": -0.61}, "work_function_eV": {"clean": 4.79, "with_it": 4.84}, "d_band_centre_of_the_bonded_atoms_when_clean_eV": -1.2, "largest_move_of_a_slab_atom_Å": 0.16, "wavenumbers_cm-1": "102i 130 186 197 302 387 427 758 2112", "structure_Å": "F1 0.00 0.00 1.75; Si2 -1.48 -1.26 1.32; H3 -1.10 -1.98 2.57; Si(s) 0.76 0.16 0.07; Co(s) -0.83 -1.44 -0.85; Si(s) -2.48 -3.08 -0.03; Co(s) -3.27 -0.83 0.02"}}, "run_times": ["a search for a fragment's poses with the learned potential PET-MAD (99 atoms): 212 s on 16 vCPUs (Intel Xeon).", "a search for a step's saddles with the learned potential PET-MAD (99 atoms): 484 s on 16 vCPUs (Intel Xeon).", "rev-vdW-DF2 search for a saddle and its ends in our DFT code, with the learned potential PET-MAD choosing the steps (99 atoms): 1,148 s on 16 vCPUs (Intel Xeon).", "rev-vdW-DF2 relaxation of a slab in our DFT code (96 atoms): 26 s on 16 vCPUs (AMD EPYC).", "rev-vdW-DF2 single point on a slab in our DFT code, with a search for lower electronic states, 3 runs (96 to 99 atoms): 20 to 1,113 s each on 16 vCPUs (AMD EPYC, Intel Xeon).", "r²SCAN+rVV10 single point on a slab in our DFT code, with a search for lower electronic states, 2 runs (96 to 99 atoms): 140 to 190 s each on 16 vCPUs (AMD EPYC).", "optB88-vdW single point on a slab in our DFT code, with a search for lower electronic states, 2 runs (96 to 99 atoms): 38 to 44 s each on 16 vCPUs (AMD EPYC).", "RPBE single point on a slab in our DFT code, with a search for lower electronic states, 2 runs (96 to 99 atoms): 33 to 37 s each on 16 vCPUs (AMD EPYC).", "searches for saddles and their ends with a learned potential, and not DFT (99 atoms): 15 s on one shared H100.", "rev-vdW-DF2 force constants of an adsorbate by finite differences in our DFT code (99 atoms): 485 s on 16 vCPUs (Intel Xeon)."]}